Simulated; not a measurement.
{"reaction": "Ga(nPr)3 → GaH(nPr)2 + propene", "what": "β-Hydride elimination from nPr in tripropylgallium, in the gas", "ligands": {"nPr": "propyl"}, "about": "Each species is calculated as one uncharged molecule in vacuum, in its lowest form found, whatever its form in a real solid, liquid or vapour. Molecules are chosen to fill series, and some have never been made.", "series": ["β-Hydride elimination from nPr in M(nPr)3, in the gas", "β-Hydride elimination from X in GaX3, in the gas", "β-Hydride elimination from nPr in Ga(nPr)Z2, in the gas"], "method": {"program": "The DFT code, in Gaussian basis sets, with all electrons and scalar relativity (X2C).", "structures": "Shapes, conformers and spins were searched with the learned potential OrbMol-v2. The lowest few of each spin were then relaxed in PBE0-D3(BJ), which also gave the harmonic vibrations. That used x2c-TZVPPall on C and H, and the energies' basis on other atoms.", "energies": "Single points on those structures, each with a search for lower electronic states, in x2c-TZVPPall (quadruple zeta from K on) with added diffuse functions, and with no counterpoise correction. Open shells are unrestricted, and so is a singlet where that lowers it. Each species has the spin that is lowest in ωB97M-V, which is the main method. ωB97M(2) is a double hybrid.", "CCSD(T)": "On restricted Hartree–Fock orbitals, in x2c-TZVPPall, plus MP2's change on going to x2c-QZVPPall with added diffuse functions. Hf to Hg instead have cc-pwCVTZ-PP and cc-pwCVQZ-PP, with core potentials. The valence is correlated, with any shells just under it, and the rest is frozen. It isn't extrapolated to a complete basis.", "thermal_terms": "An ideal gas at 1 bar, of rigid rotors with PBE0-D3(BJ)'s unscaled harmonic vibrations. The entropy of modes under about 100 cm⁻¹ is damped by Grimme's formula. Only one conformer counts, so entropies and free energies of floppy molecules are rough. All the methods share these terms, and the spin–orbit shift.", "charges_and_bond_orders": "Intrinsic charges and spin populations come from the DFT code's own form of intrinsic atomic orbitals, and bond orders are Wiberg–Mayer indices in similar orbitals.", "spin_orbit_coupling": "Only degenerate radicals' first-order lowering is counted, from their PBE0 orbitals, or for a free atom from the DFT code's built-in PBE atom."}, "check_against_measurements": "This kind of step is unchecked, as the check had no such case. On 16 measured enthalpies of reductive elimination (of H2, CH4, SiH4 or a halogen, mostly from groups 13 and 14), ωB97M-V is off by a mean of 11 kJ/mol (3.7%), and passes the marks that were set beforehand.", "check_of_the_search": "Of 139 random reactions that were searched again, with 2.5 times the effort and other random starts, 0 of 263 species and 2 of 32 saddles came out over 4 kJ/mol lower. The largest fall in a barrier was 41 kJ/mol (13%). The reaction enthalpies moved by a mean of 0.1 kJ/mol (0.04%). That leaves out 1 whose repeat hadn't ended.", "products_less_reactants": {"enthalpy_at_298_K_kJ_per_mol": {"ωB97M-V": 104.2, "PBE0-D3(BJ)": 114.1, "r²SCAN-D4": 105.4, "ωB97M(2)": 106.0, "CCSD(T)": 104.5}, "agreement": "The 5 values agree on its sign. They span 10 kJ/mol, or 10% of ωB97M-V's.", "its_parts_kJ_per_mol": {"ωB97M-V electronic energy": 121.1, "spin–orbit shift": 0.0, "PBE0-D3(BJ) zero-point energy": -18.4, "heating to 298 K": 1.5}, "PBE0-D3(BJ)_entropy_at_298_K_J_per_mol_K": 190, "ωB97M-V_Gibbs_energy_at_1_bar_kJ_per_mol": {"298 K": 47, "500 K": 7, "700 K": -34}, "D3(BJ)_dispersion's_part_of_PBE0's_value_kJ_per_mol": 16.5}, "barrier": {"path": "One step, in the reactant's spin, in which a hydrogen moves from the ligand's β carbon to the centre, through a four-membered ring. No other mechanism was searched, and one may be faster.", "search": "It's the lowest found in 48 tries with the learned potential OrbMol-v2, refined in PBE0-D3(BJ). Only the potential's own saddle, which lies close by, was followed downhill to both sides.", "check_against_measurements": "A check on 9 measured activation energies (of β-hydride elimination from alkyls of B, Al and Ga, and of the decay of SiH4, Si2H6 and GeH4) missed its marks, as only 5 gave a saddle in PBE0. With ωB97M-V added for such saddles, 9 of the same cases give one, and ωB97M-V is off by a mean of 10 kJ/mol (6.3%), and most on Si2H6, whose saddle lies under its products. Its changes between like molecules are 83% off, and too few are clear for a verdict.", "from_the_separate_reactants_to_the_saddle_without_tunnelling": {"enthalpy_at_298_K_kJ_per_mol": {"ωB97M-V": 137.2, "PBE0-D3(BJ)": 130.7, "r²SCAN-D4": 116.7, "ωB97M(2)": 136.1, "CCSD(T)": 134.5}, "agreement": "The 5 values agree on its sign. They span 20 kJ/mol, or 15% of ωB97M-V's.", "its_parts_kJ_per_mol": {"ωB97M-V electronic energy": 150.3, "spin–orbit shift": 0.0, "PBE0-D3(BJ) zero-point energy": -12.0, "heating to 298 K": -1.1}, "PBE0-D3(BJ)_entropy_at_298_K_J_per_mol_K": 2, "ωB97M-V_Gibbs_energy_at_1_bar_kJ_per_mol": {"298 K": 137, "500 K": 135, "700 K": 134}, "D3(BJ)_dispersion's_part_of_PBE0's_value_kJ_per_mol": 1.2}, "saddle_in_PBE0-D3(BJ)": {"imaginary_wavenumber_cm⁻¹": 704, "breaking": [{"bond": "C–H", "length_Å": 1.703, "order": 0.28}, {"bond": "Ga–C", "length_Å": 2.155, "order": 0.51}], "forming": [{"bond": "Ga–H", "length_Å": 1.673, "order": 0.57}], "moving_hydrogen's_intrinsic_charge_e": -0.1, "centre's_intrinsic_charge_e": 0.64, "atoms_Å": "Ga 0.000 0.000 0.000; C -3.267 -0.705 0.097; C -2.794 0.547 0.816; C -1.572 1.187 0.170; H -2.498 -1.484 0.117; H -3.491 -0.494 -0.951; H -4.167 -1.119 0.555; H -2.574 0.299 1.859; H -3.617 1.271 0.849; H -1.819 1.524 -0.842; H -1.268 2.082 0.719; C 2.297 -3.023 -2.102; C 1.929 -1.941 -1.098; C 0.517 -1.408 -1.281; H 3.314 -3.390 -1.949; H 1.617 -3.875 -2.022; H 2.228 -2.643 -3.124; H 2.047 -2.343 -0.085; H 2.645 -1.116 -1.176; H -0.209 -2.224 -1.200; H 0.402 -0.996 -2.289; C 1.447 1.483 2.538; C 1.458 0.187 1.789; C 0.437 -0.762 1.968; H 1.796 1.294 3.558; H 0.436 1.887 2.605; H 2.094 2.230 2.080; H 1.369 0.926 0.257; H 2.436 -0.182 1.498; H 0.665 -1.814 1.855; H -0.399 -0.506 2.608"}}, "rates": {"method": "Transition-state theory for this one path, with no tunnelling or recrossing. It's capped where the step or its reverse would outrun the collisions of hard spheres 5 Å across. It's the forward rate alone, in the high-pressure limit, so a small molecule at a reactor's pressure can be far slower, and a surface far faster. The rates aren't checked against measurements, and an error of 10 kJ/mol changes one 8-fold at 300 °C. The methods share their entropies, whose error can be tenfold too, and isn't in the spread.", "200 °C": {"log10_of_the_rate_per_s": {"ωB97M-V": -2.0, "PBE0-D3(BJ)": -1.3, "r²SCAN-D4": 0.3, "ωB97M(2)": -1.9, "CCSD(T)": -1.7}, "spread_across_methods_in_powers_of_ten": 2.3, "in_ωB97M-V": {"set_by": "the saddle", "ΔH_kJ_per_mol": 137, "log10_of_the_prefactor_of_exp(−ΔH/RT)_per_s": 13.1}}, "300 °C": {"log10_of_the_rate_per_s": {"ωB97M-V": 0.8, "PBE0-D3(BJ)": 1.4, "r²SCAN-D4": 2.6, "ωB97M(2)": 0.9, "CCSD(T)": 1.0}, "spread_across_methods_in_powers_of_ten": 1.9, "in_ωB97M-V": {"set_by": "the saddle", "ΔH_kJ_per_mol": 137, "log10_of_the_prefactor_of_exp(−ΔH/RT)_per_s": 13.3}}, "400 °C": {"log10_of_the_rate_per_s": {"ωB97M-V": 2.7, "PBE0-D3(BJ)": 3.2, "r²SCAN-D4": 4.3, "ωB97M(2)": 2.8, "CCSD(T)": 2.9}, "spread_across_methods_in_powers_of_ten": 1.6, "in_ωB97M-V": {"set_by": "the saddle", "ΔH_kJ_per_mol": 137, "log10_of_the_prefactor_of_exp(−ΔH/RT)_per_s": 13.3}}}, "species": [{"species": "Ga(nPr)3", "name": "tripropylgallium", "formula": "C9H21Ga", "spin": "singlet", "starts_relaxed": {"by the learned potential": 48, "by DFT, until clearly higher": 2}, "in_PBE0-D3(BJ)": {"bonds_to_the_centre": [{"ligand": "nPr", "count": 3, "distances_Å": {"Ga–C": 1.978}, "bond_order": 0.86, "relaxed_force_constant_N_per_m": 213, "ligand's_intrinsic_charge_e": -0.28}], "angles_degrees": {"C–Ga–C": [120]}, "centre's_charge_e": {"intrinsic": 0.84, "Bader": 1.28}, "dipole_moment_D": 0.22, "highest_filled_level_eV": -6.77, "orbital_gap_eV": 6.29, "zero_point_energy_kJ_per_mol": 734.3, "entropy_at_298_K_J_per_mol_K": 507, "strongest_harmonic_infrared_bands_[cm⁻¹,km/mol]": [[3016, 84], [3028, 193], [3073, 77], [3094, 184], [3116, 111]], "atoms_Å": "Ga 0.000 0.000 0.000; C -2.853 -0.013 1.757; C -2.846 0.635 0.383; C -1.505 1.282 0.054; H -2.618 0.718 2.535; H -2.105 -0.811 1.822; H -3.821 -0.456 1.998; H -3.653 1.375 0.334; H -3.088 -0.121 -0.371; H -1.546 1.771 -0.927; H -1.282 2.078 0.773; C 0.291 -2.989 1.484; C 0.579 -2.883 -0.004; C -0.288 -1.832 -0.689; H 0.898 -3.757 1.967; H 0.499 -2.042 1.996; H -0.760 -3.232 1.663; H 1.637 -2.642 -0.148; H 0.430 -3.865 -0.466; H -1.347 -2.096 -0.596; H -0.080 -1.807 -1.765; C 1.196 0.996 2.964; C 1.808 1.576 1.700; C 1.811 0.578 0.548; H 1.731 0.097 3.280; H 0.149 0.716 2.805; H 1.219 1.706 3.794; H 1.251 2.474 1.412; H 2.827 1.913 1.920; H 2.291 1.015 -0.336; H 2.411 -0.300 0.808"}}, {"species": "GaH(nPr)2", "name": "hydridodipropylgallium", "formula": "C6H15Ga", "spin": "singlet", "starts_relaxed": {"by the learned potential": 40, "by DFT, until clearly higher": 3}, "in_PBE0-D3(BJ)": {"bonds_to_the_centre": [{"ligand": "H", "count": 1, "distances_Å": {"Ga–H": 1.569}, "bond_order": 0.92, "relaxed_force_constant_N_per_m": 211, "ligand's_intrinsic_charge_e": -0.17}, {"ligand": "nPr", "count": 2, "distances_Å": {"Ga–C": 1.972}, "bond_order": 0.88, "relaxed_force_constant_N_per_m": 218, "ligand's_intrinsic_charge_e": -0.27}], "angles_degrees": {"C–Ga–C": [122], "C–Ga–H": [118, 120]}, "centre's_charge_e": {"intrinsic": 0.71, "Bader": 1.24}, "dipole_moment_D": 0.77, "highest_filled_level_eV": -6.98, "orbital_gap_eV": 6.07, "zero_point_energy_kJ_per_mol": 506.5, "entropy_at_298_K_J_per_mol_K": 433, "strongest_harmonic_infrared_bands_[cm⁻¹,km/mol]": [[613, 71], [1915, 262], [3018, 72], [3029, 103], [3095, 122]], "atoms_Å": "Ga 0.000 0.000 0.000; H 0.079 1.372 -0.757; C 3.215 0.147 0.897; C 2.844 -0.613 -0.365; C 1.478 -1.280 -0.257; H 4.203 0.606 0.825; H 3.215 -0.514 1.768; H 2.499 0.953 1.097; H 2.852 0.076 -1.215; H 3.620 -1.360 -0.573; H 1.474 -2.015 0.555; H 1.252 -1.842 -1.172; C -0.361 -1.054 3.212; C -1.347 -1.505 2.148; C -1.584 -0.438 1.086; H -0.716 -0.150 3.715; H 0.615 -0.822 2.774; H -0.204 -1.819 3.975; H -2.292 -1.777 2.631; H -0.977 -2.423 1.679; H -2.361 -0.757 0.380; H -1.967 0.481 1.543"}}, {"species": "propene", "name": "propene", "formula": "C3H6", "smiles": "C=CC", "spin": "singlet"}], "run_times": ["search over shapes, conformers and spins, with the learned potential OrbMol-v2, 3 runs (9 to 31 atoms): 18 to 390 s each on 4 vCPUs (AMD EPYC, Intel Xeon).", "PBE0-D3(BJ) relaxations and vibrations, in the DFT code (31 atoms): 321 s on 16 vCPUs (AMD EPYC).", "single points in four functionals, with PBE0's charges and bond orders, in the DFT code, 2 runs (31 atoms): 155 to 165 s each on 16 vCPUs (AMD EPYC).", "PBE0-D3(BJ) relaxations and vibrations, in the DFT code (22 atoms): 267 s on 8 vCPUs (AMD EPYC).", "single points in four functionals, with PBE0's charges and bond orders, in the DFT code (22 atoms): 145 s on 8 vCPUs (AMD EPYC).", "PBE0-D3(BJ) relaxations and vibrations, in the DFT code (9 atoms): 12 s on 4 vCPUs (AMD EPYC).", "single points in four functionals, with PBE0's charges and bond orders, in the DFT code (9 atoms): 27 s on 4 vCPUs (AMD EPYC).", "CCSD(T) in a triple-zeta basis, and MP2 in a quadruple-zeta one, in the DFT code, 2 runs (31 atoms): 41 to 46 s each on one H200.", "CCSD(T) in a triple-zeta basis, and MP2 in a quadruple-zeta one, in the DFT code (22 atoms): 252 s on 32 vCPUs (AMD EPYC).", "CCSD(T) in a triple-zeta basis, and MP2 in a quadruple-zeta one, in the DFT code (9 atoms): 7 s on 8 vCPUs (AMD EPYC).", "search for the saddle point, with the learned potential OrbMol-v2 (31 atoms): 1,579 s on 4 vCPUs (Intel Xeon).", "PBE0-D3(BJ) saddle search and vibrations, in the DFT code (31 atoms): 161 s on 16 vCPUs (AMD EPYC)."]}